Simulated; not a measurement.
{"formula": "KBiCl6", "space_group": "P1", "property": "refractive index and optical absorption", "method": {"name": "r²SCAN+rVV10 by independent particles, moved to HSE06's gap, without excitons, local fields, phonons or spin–orbit coupling", "program": "dft", "known_error": "In our tests on 54 crystals with direct gaps over 1.2 eV, it missed the refractive index measured below the gap by 3% on average, while Abbe numbers were about a quarter too high, and absorption near the edge was often only half the measured."}, "notes": ["Local fields, which are strong in a molecule or a molecular ion, would lower the index most along its bonds, and can halve the birefringence. If p, d or f levels of Bi form a band edge, spin–orbit coupling mixes them, which can brighten a weak or forbidden transition, though not one that parity forbids, and can shrink the spread between polarisations.", "The onsets share the error of HSE06's gap. In our tests on 56 compounds of Tl, Pb or Bi, HSE06 without spin–orbit coupling missed the measured gap by 0.5 eV on average, and was usually too wide.", "Coordinates of k are in the reciprocal axes of the conventional cell.", "The remaining notes are on the crystal's structure and ground state.", "DFT overbinds the Cl₃⁻ ion. In our test of the free ion, Cl⁻ and Cl₂ bind by 1.07 eV in CCSD(T), but by 1.50 in r²SCAN and 1.29 in HSE06. So a crystal that holds it can seem more stable than it is, by about that difference for each ion. In our tests on three salts of Br₃⁻ and I₃⁻, which are measured from the solid halogens, r²SCAN and HSE06 differed by under 0.1 eV, against 0.6 to 0.7 for those of F₃⁻.", "The gap of a halide in r²SCAN+rVV10 is typically 25 to 35% too narrow, by our tests.", "With spin–orbit coupling a gap in r²SCAN+rVV10 is usually too narrow, so it needn't be nearer the real one than the gap without."], "caution": "Some of these results are doubtful; see the notes after them.", "structure": {"cell": {"a": 4.895, "b": 6.427, "c": 7.728, "alpha": 74.14, "beta": 83.27, "gamma": 83.22}, "sites": [["K", "1a", 0, 0, 0], ["Bi", "1a", 0.5793, 0.3616, 0.4176], ["Cl", "1a", 0.0294, 0.5941, 0.3445], ["Cl", "1a", 0.3724, 0.3471, 0.7614], ["Cl", "1a", 0.4706, 0.0967, 0.2384], ["Cl", "1a", 0.576, 0.6608, 0.009], ["Cl", "1a", 0.8919, 0.0496, 0.5879], ["Cl", "1a", 0.945, 0.5263, 0.8828]], "relaxed_in": "r²SCAN+rVV10", "starting_structure": "a calculated one from the Open Quantum Materials Database"}, "values": {"refractive_index_at_long_wavelengths": 2.02, "electronic_permittivity": 4.09, "refractive_index_at_589_nm": 2.14, "refractive_index_at_589_nm_by_polarisation": {"at 36° from b": 1.86, "at 36° from c": 1.93, "at 43° from a": 2.57}, "birefringence_at_long_wavelengths": 0.537, "birefringence_at_589_nm": 0.705, "abbe_number": 9.8, "onset_of_direct_absorption_at_1_per_μm_eV": 3.1, "onset_above_band_gap_eV": 0.04, "onset_of_direct_absorption_at_10_per_μm_eV": 3.32, "direct_absorption_at_589_nm_per_μm": 0, "efficiency_of_an_ideal_solar_cell_0.5_μm_thick_by_direct_absorption_percent": 3.4}, "ground_state": {"method": "r²SCAN+rVV10", "program": "dft", "energy_above_hull_meV_per_atom": 89, "magnetic_order": "none"}, "notes_on_the_results": {"notes": ["Every transition is moved up by 0.73 eV, which makes the least direct gap 3.09 eV, as in HSE06. The band gap in HSE06 is 3.06 eV, and without phonons nothing is absorbed between the two.", "The transition across r²SCAN+rVV10's least direct gap, at the zone-boundary point k = (0.5, 0, 0.5), is weak: its Kane energy 2|p|²/m is 0.21 eV, as a mean over polarisations. The first transition at that point whose mean Kane energy is 1 eV or more lies 1.82 eV higher.", "Some polarisation reaches 1 per μm at 3.09 eV, and at 3.30 eV all of them do, a spread of 0.21 eV. The first polarisation lies at 28° from c and the last at 55° from b, 83° apart.", "Up to 10 eV, the mean ε₂, smoothed by 0.1 eV, has 7 peaks, of which the lowest in energy and the most prominent are 5.9 at 3.8 eV, 3.7 at 4.6 eV, 4.2 at 4.9 eV and 4.3 at 5.5 eV.", "Sunlight (AM1.5G) offers 1.5 mA/cm² above the band gap of 3.06 eV, of which a film 500 nm thick on a mirror, with no reflection at its front, absorbs 1.3. With only the radiative loss of a perfect absorber with that gap, a film's efficiency would be 3.4%.", "Spin–orbit coupling, which is left out, narrows the least direct gap by 0.15 eV, and may move the onsets by as much.", "The remaining notes are on the crystal's structure and ground state.", "Started from a learned potential's guess instead, DFT relaxes the crystal into another form, with space group P2/m and 29.32 Å³ per atom, which is 40 meV per atom lower, and which the energy above the hull doesn't count."]}, "run_times": {"this_property": ["HSE06 single point with band energies (8 atoms, 45 k-points, bands at 10 k-points): 27 s on 16 vCPUs (Intel Xeon).", "r²SCAN+rVV10 single point with independent-particle optics (8 atoms, 90 k-points, 75 bands, k·p interpolation between the k-points): 79 s on 4 vCPUs (Intel Xeon).", "r²SCAN+rVV10 single point with independent-particle optics (8 atoms, 90 k-points, 1 k-point for the optics, 16 empty bands): 57 s on 4 vCPUs (Intel Xeon).", "Together these used 16 vCPU-minutes."]}}